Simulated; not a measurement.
{"formula": "HgCrIrO6", "space_group": "C2", "property": "Mössbauer parameters", "of": {"nucleus": "193Ir"}, "method": {"name": "r²SCAN", "program": "dft", "known_error": "These runs use the DFT code's usual PAW data, as the ground state did."}, "notes": ["The hyperfine field rests on the calculated magnetic order, leaves out its orbital and dipolar parts, which can be as large, and isn't given as a value. It has hardly been tested at this nucleus, and may be several times off.", "Spin–orbit coupling is left out, which can move the gradients at and beside Hg and Ir. In our tests it moved some heavy elements' by next to nothing, and Bi's in Bi₂Se₃ by over half.", "The gradients are those of the magnetic state, whose order, uneven filling of the orbitals or slight distortion can give a site a gradient or an asymmetry that the structure's symmetry forbids.", "The gradient at Ir depends on how its open d shell is filled, which spin–orbit coupling, left out here, can change. In our tests on four salts of Fe with nearly degenerate d orbitals, the splittings were mostly 1.6 to 3 times too large.", "Where the asymmetry is near 1, the signs and Vzz's axis say little.", "The remaining notes are on the crystal's structure and ground state.", "Without a U, r²SCAN can turn an insulating oxide or halide with moments into a metal.", "The magnetic orders were compared without spin–orbit coupling, which is strong on Ir, and can change which is lowest.", "r²SCAN can give a metal moments that are too large, or that the real one lacks, and can choose the wrong order."], "caution": "The crystal's structure or ground state is in some doubt; see the notes after the results.", "values": {"sites": {"Ir": {"isomer_shift_mm_per_s": 0.56, "quadrupole_splitting_mm_per_s": 1.38, "Vzz_1e21_V_per_m2": 7.78, "asymmetry": 0.98, "contact_hyperfine_field_T": null}}}, "structure": {"cell": {"a": 5.04, "b": 8.968, "c": 4.832, "beta": 94.31}, "sites": [["Hg", "2a", 0, 0, 0], ["Cr", "2b", 0, 0.6648, 0.5], ["Ir", "2b", 0, 0.3333, 0.5], ["O", "4c", 0.1377, 0.5017, 0.7225], ["O", "4c", 0.2004, 0.8105, 0.713], ["O", "4c", 0.2075, 0.1867, 0.7116]], "relaxed_in": "r²SCAN", "starting_structure": "a calculated one from the Alexandria database"}, "ground_state": {"method": "r²SCAN", "program": "dft", "energy_above_hull_meV_per_atom": 130, "magnetic_order": "antiferromagnetic"}, "notes_on_the_results": {"notes": ["The parameters are for atoms at rest. Velocities are for the γ ray of 73 keV. The splitting has the sign of eQVzz, for the ground level's tabulated quadrupole moment Q of +751 mb (Stone, IAEA, INDC(NDS)-0833, 2021).", "At Ir the asymmetry is so near 1 that the quadrupole splitting and Vzz have no sign.", "At Ir the calculation gives a contact hyperfine field of size 65.6 T.", "By Löwdin's projections in the DFT code, Ir's d orbitals hold 6.65 electrons, and dxy + dx²−y² − (dxz + dyz)/2 − dz² is −0.05, with z along the axis of Vzz. These counts move charge from anions to cations, so they compare only between sites with like neighbours, and to about 0.03 electron. A positive imbalance makes Vzz more positive, but uneven p orbitals, which aren't counted, often outweigh it.", "The isomer shift is against Ir metal, from the density at the nucleus by a straight line that is fitted to the measured shifts of 7 sites. So few sites make the known error itself unsure, and five of them are complex ions, which we calculated in salts of our own choice.", "The remaining notes are on the crystal's structure and ground state.", "The crystal's relaxation began in space group P312 with 9 atoms in the primitive cell, and didn't keep that symmetry.", "Spin–orbit coupling takes the ground state's density of states at the Fermi level from 0.14 to 0.17 per eV per atom."]}, "run_times": {"this_property": ["r²SCAN single point with electric field gradients (18 atoms, 936 k-points, spin-polarised): 2.4 min on 16 vCPUs (Intel Xeon).", "r²SCAN single point with electric field gradients on a coarser k-mesh as a check (18 atoms, 500 k-points, spin-polarised): 53 s on 16 vCPUs (Intel Xeon).", "r²SCAN single point (18 atoms, 600 k-points, spin-polarised): 2.1 min on 16 vCPUs (Intel Xeon).", "Together these used 85 vCPU-minutes."]}}